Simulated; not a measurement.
{"formula": "Nb3Pb", "space_group": "Pm-3n", "property": "relaxed structure and ground state", "method": {"name": "rev-vdW-DF2", "program": "VASP 6.6.1", "in_general": "The crystal is relaxed with density functional theory in VASP, a plane-wave PAW code, using rev-vdW-DF2, a nonlocal van der Waals functional, with spin. DFT starts from a learned potential's guess (PET-MAD or PET-OMat) where that lies near the starting structure, and from the starting structure too where the guess goes far. A few collinear magnetic orders are tried wherever a moment survives, and the relaxation keeps the starting symmetry unless such an order lowers it. All this is at 0 K, for perfectly ordered crystals, without zero-point energy, spin–orbit coupling or a Hubbard U. VASP gives the energies, forces and stresses, and our own optimiser moves the atoms and the cell, with the stress corrected for the finite cutoff."}, "structure": {"cell": {"a": 5.339}, "sites": [["Nb", "6c", 0.25, 0, 0.5], ["Pb", "2a", 0, 0, 0]], "relaxed_in": "rev-vdW-DF2", "starting_structure": "a measured one from the Crystallography Open Database", "before_relaxation": {"space_group": "Pm-3n", "cell": {"a": 5.27}, "sites": [["Nb", "6c", 0.25, 0, 0.5], ["Pb", "2a", 0, 0, 0]]}}, "values": {"volume_Å3_per_atom": 19.03, "density_g_per_cm3": 10.6, "formation_energy_eV_per_atom": 0.11, "band_gap_eV": 0.0, "magnetic_order": "none"}, "measured": ["Measured at an unlisted temperature: a = 5.270 Å (Monatshefte für Chemie 94, 473, 1963; COD 1523834). The relaxed volume is 4.0% larger."], "notes_on_the_results": {"notes": ["Relaxed Nb₃Pb: space group Pm-3n, 8 atoms in the primitive cell, 19.03 Å³ per atom, 10.60 g/cm³", "Neighbours: Nb has 10 Nb (2 at 2.67 and 8 at 3.27 Å) and 4 Pb at 2.98 Å. Pb has 12 Nb at 2.98 Å [icosahedron].", "Formation energy: 0.110 eV per atom, from bcc Nb (space group Im-3m) and fcc Pb (space group Fm-3m).", "Magnetism: no moments. No lower state came from starting with parallel or opposed spins.", "Band gap (rev-vdW-DF2): none, so it is a metal. The density of states at the Fermi level, averaged over about 0.1 eV, is 1.75 per eV per atom."]}, "run_times": {"this_calculation": ["VASP, rev-vdW-DF2 single point, 6 runs (8 atoms): from 34 s (256 k-points, light settings) to 2.4 min (256 k-points, spin-polarised, light settings) on 16 vCPUs, summing to 8.9 min.", "VASP, rev-vdW-DF2 single point, 3 runs (16 atoms, 128 k-points, spin-polarised, light settings): 3.0 to 4.9 min each on 32 vCPUs (AMD EPYC), summing to 11 min.", "The learned potential PET-OMat, finite-difference Hessian to precondition DFT's relaxation (8 atoms): 10 s on 4 vCPUs (AMD EPYC).", "VASP, rev-vdW-DF2 relaxation (8 atoms, 128 k-points, 3 steps): 2.9 min on 16 vCPUs (AMD EPYC).", "VASP, rev-vdW-DF2 single point with band energies (8 atoms, 500 k-points, bands at 48 k-points): 89 s on 16 vCPUs (AMD EPYC).", "Together these used 9.4 vCPU-hours."]}}